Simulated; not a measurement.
{"formula": "Sc2ZnGa5", "space_group": "Pbam", "property": "orbital make-up of the electronic states", "method": {"name": "r²SCAN, with Löwdin's projections of the states", "program": "our DFT code", "known_error": "In our tests on 61 crystals, our DFT code and VASP agreed within 0.05 eV on a centre and 1 point on a share nine times in ten, but another choice of orbitals often changes a share by 10 to 60% of itself, and typically moves a centre by 0.1 eV, or by 0.3 for an early metal's d and 0.7 for a metal's p."}, "notes": ["Our DFT code projects the states on free atoms' orbitals, made orthogonal by Löwdin's method, and our own script averages over energy, so counts and shares are approximate.", "A shell's centre is the mean energy of the middle 80% of its filled states, over all its element's atoms, and its marks are the means around their 10% and 90% points. Its count includes its share of the bonds, so a formally empty shell has one too.", "In our tests against measurement (in arXiv:1505.05245 and arXiv:2007.11150), r²SCAN put the d states of Zn and Cd 1.6 to 3.2 eV too high.", "Energies are from the Fermi level, and states are counted down to −17 eV. A shell may have gaps between its marks, so its centre is a mean and needn't be a level. Weight in a distant band can pull a mark far out, and the centre too.", "Densities of states are of both spins, and are converged to about 5%, except beside narrow peaks and in dips. Those at the Fermi level are averaged over about 0.1 eV, so beside a steep edge they take in its tail.", "The rest of the states lies in shells that aren't named, such as most elements' outer s, or in no orbital, as between the atoms. Most metals' empty p shells aren't projected on, so their neighbours' counts and shares take in part of that weight.", "The d shell of Sc is wide enough to take in part of the neighbours' states, so its weight in the filled states and at the Fermi level can be too high."], "values": {"filled_shells": {"Sc 3d": {"electrons_per_atom": 2.2, "centre_eV": -2.18, "lower_mark_eV": -6.2, "upper_mark_eV": -0.4}, "Zn 3d": {"electrons_per_atom": 9.9, "centre_eV": -7.76, "lower_mark_eV": -8.0, "upper_mark_eV": -7.4}, "Ga 4s": {"electrons_per_atom": 1.1, "centre_eV": -6.54, "lower_mark_eV": -10.0, "upper_mark_eV": -2.5}, "Ga 4p": {"electrons_per_atom": 2.2, "centre_eV": -3.71, "lower_mark_eV": -8.5, "upper_mark_eV": -1.0}}, "states_at_the_fermi_level_per_eV_per_atom": 0.3, "mean_states_per_eV_per_atom_in_ranges_from_the_fermi_level": {"−1.5 to 0 eV": 0.37, "−0.3 to 0 eV": 0.29, "0 to 0.3 eV": 0.31, "0 to 1.5 eV": 0.38}, "shares_at_the_fermi_level_percent": {"Sc 3d": 45, "Ga 4p": 38, "Ga 4s": 10, "the rest": 6}, "states_at_the_fermi_level_per_eV_per_atom_of_its_element": {"Sc 3d": 0.55, "Zn 3d": 0.011, "Ga 4s": 0.047, "Ga 4p": 0.19}}, "structure": {"cell": {"a": 5.724, "b": 11.439, "c": 4.057}, "sites": [["Sc", "4g", 0.2414, 0.3721, 0], ["Zn", "2b", 0, 0, 0.5], ["Ga", "2d", 0, 0.5, 0.5], ["Ga", "4g", 0.24, 0.1212, 0], ["Ga", "4h", 0.0035, 0.7539, 0.5]], "relaxed_in": "r²SCAN", "starting_structure": "a calculated one from the Alexandria database"}, "ground_state": {"method": "r²SCAN", "program": "our DFT code", "energy_above_hull_meV_per_atom": 0, "magnetic_order": "none"}, "notes_on_the_results": {"notes": ["Within 1.5 eV of the Fermi level the density of states, per eV and atom and averaged over about 0.1 eV, is highest (0.56) at +1.45 eV. Within 1.5 eV of the Fermi level it is lowest (0.27) at −0.40 eV."]}, "run_times": {"this_property": ["Our DFT code, r²SCAN single point with density of states (16 atoms, 162 k-points, 1,152-point k-mesh for the density of states): 48 s on 16 vCPUs (AMD EPYC)."]}}